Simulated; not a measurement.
{"formula": "BaLa3Cr3TiO12", "space_group": "Pmmm", "property": "infrared spectrum", "method": {"name": "r²SCAN+U (U = 1 eV on Cr and 1.4 eV on Ti), from the harmonic vibrations at Γ and the Born charges, with those charges from Berry phases, and with the electronic permittivity in HSE06", "program": "dft", "known_error": "In our tests of r²SCAN on 200 measured infrared and Raman lines of 41 crystals, half of the frequencies were within 1.6% and nine in ten within 7%, soft ones worst, but no intensity was compared with a measurement; none of those tests was on a magnet."}, "notes": ["In our tests HSE06's electronic permittivity was 5% below the measured one in MnO, and 7 to 25% below PBEsol+U's in four oxides.", "By symmetry, the optical modes are 7Ag + 2B1g + 5B2g + 7B3g, seen in Raman spectra alone; 12B1u + 12B2u + 10B3u, seen in infrared spectra alone; and 2Au, seen in neither.", "Only a few kinds of bond are examined in naming a mode's motion, so it may also stretch others.", "The lines are at their harmonic, transverse frequencies, and a negative one is imaginary. Stability away from Γ wasn't calculated. Intensities are areas, averaged over directions and for a mole of the formula as it's written. A relative one has the largest as 100, and is null where symmetry forbids the line. Brackets give the direction of the field that is absorbed. Only the main shares of the kinetic energy are given.", "The remaining notes are on the crystal's structure and ground state.", "In our tests on oxides, the gap in r²SCAN with a U missed measured ones by 0.5 eV on average, and was about as often too wide as too narrow.", "r²SCAN+U can choose the wrong magnetic order, or give one to a crystal that really has none."], "caution": "Some of these results are doubtful; see the notes after them.", "structure": {"cell": {"a": 3.905, "b": 5.549, "c": 11.009}, "sites": [["Ba", "1a", 0, 0, 0], ["La", "1c", 0, 0, 0.5], ["La", "2r", 0, 0.5, 0.2565], ["Cr", "1h", 0.5, 0.5, 0.5], ["Cr", "2s", 0.5, 0, 0.2521], ["Ti", "1f", 0.5, 0.5, 0], ["O", "1e", 0, 0.5, 0], ["O", "1g", 0, 0.5, 0.5], ["O", "2q", 0, 0, 0.2608], ["O", "4v", 0.5, 0.2508, 0.376], ["O", "4v", 0.5, 0.2628, 0.1303]], "relaxed_in": "r²SCAN+U (U = 1 eV on Cr and 1.4 eV on Ti)", "starting_structure": "a calculated one from the Materials Project"}, "values": {"infrared_active_lines": 34, "strongest_line_cm-1": null, "as_calculated_for_the_unstable_structure": {"strongest_line_cm-1": 355, "its_intensity_km_per_mol": 2959, "total_intensity_km_per_mol": 24779, "highest_polar_longitudinal_frequency_cm-1": 760, "lines": [{"frequency_cm-1": -117, "symmetry": "B3g", "relative_intensity": null, "raman_active": true, "kinetic_energy": "O 99%"}, {"frequency_cm-1": 61, "symmetry": "B3u (∥ a)", "relative_intensity": 0, "raman_active": false, "kinetic_energy": "La 99%"}, {"frequency_cm-1": 63, "symmetry": "B2g", "relative_intensity": null, "raman_active": true, "kinetic_energy": "La 99%"}, {"frequency_cm-1": 71, "symmetry": "B2u (∥ b)", "relative_intensity": 26, "raman_active": false, "kinetic_energy": "La 54%, O 20%"}, {"frequency_cm-1": 73, "symmetry": "B3u (∥ a)", "relative_intensity": 24, "raman_active": false, "kinetic_energy": "La 51%, Ba 31%"}, {"frequency_cm-1": 74, "symmetry": "B3g", "relative_intensity": null, "raman_active": true, "kinetic_energy": "La 95%"}, {"frequency_cm-1": 86, "symmetry": "B1u (∥ c)", "relative_intensity": 43, "raman_active": false, "kinetic_energy": "La 56%, O 21%, Ba 17%"}, {"frequency_cm-1": 89, "symmetry": "B2u (∥ b)", "relative_intensity": 0, "raman_active": false, "kinetic_energy": "La 85%"}, {"frequency_cm-1": 102, "symmetry": "B2u (∥ b)", "relative_intensity": 25, "raman_active": false, "kinetic_energy": "O 44%, Ba 31%"}, {"frequency_cm-1": 117, "symmetry": "B3u (∥ a)", "relative_intensity": 44, "raman_active": false, "kinetic_energy": "Ba 39%, O 33%, Cr 21%"}, {"frequency_cm-1": 130, "symmetry": "B1u (∥ c)", "relative_intensity": 13, "raman_active": false, "kinetic_energy": "Ba 65%, O 15%"}, {"frequency_cm-1": 133, "symmetry": "B1u (∥ c)", "relative_intensity": 13, "raman_active": false, "kinetic_energy": "La 83%"}, {"frequency_cm-1": 140, "symmetry": "Ag", "relative_intensity": null, "raman_active": true, "kinetic_energy": "La 97%"}, {"frequency_cm-1": 168, "symmetry": "B3g", "relative_intensity": null, "raman_active": true, "kinetic_energy": "O 73%, Cr 27%"}, {"frequency_cm-1": 168, "symmetry": "B2g", "relative_intensity": null, "raman_active": true, "kinetic_energy": "O 56%, Cr 44%"}, {"frequency_cm-1": 169, "symmetry": "B2u (∥ b)", "relative_intensity": 4, "raman_active": false, "kinetic_energy": "O 64%, Ba 26%"}, {"frequency_cm-1": 181, "symmetry": "B3u (∥ a)", "relative_intensity": 0, "raman_active": false, "kinetic_energy": "Ti 40%, O 36%, Ba 15%"}, {"frequency_cm-1": 220, "symmetry": "B3u (∥ a)", "relative_intensity": 31, "raman_active": false, "kinetic_energy": "Ti 47%, O 31%, Cr 21%"}, {"frequency_cm-1": 222, "symmetry": "B1u (∥ c)", "relative_intensity": 8, "raman_active": false, "kinetic_energy": "O 61%, Ti 26%"}, {"frequency_cm-1": 230, "symmetry": "B3g", "relative_intensity": null, "raman_active": true, "kinetic_energy": "O 97%"}, {"frequency_cm-1": 232, "symmetry": "B2u (∥ b)", "relative_intensity": 0, "raman_active": false, "kinetic_energy": "O 79%, Cr 15%"}, {"frequency_cm-1": 242, "symmetry": "B2u (∥ b)", "relative_intensity": 1, "raman_active": false, "kinetic_energy": "O 82%"}, {"frequency_cm-1": 250, "symmetry": "Au", "relative_intensity": null, "raman_active": false, "kinetic_energy": "O 100%"}, {"frequency_cm-1": 257, "symmetry": "B1u (∥ c)", "relative_intensity": 0, "raman_active": false, "kinetic_energy": "O 80%, Cr 16%"}, {"frequency_cm-1": 259, "symmetry": "Ag", "relative_intensity": null, "raman_active": true, "kinetic_energy": "Cr 68%, O 32%"}, {"frequency_cm-1": 269, "symmetry": "B1g", "relative_intensity": null, "raman_active": true, "kinetic_energy": "O 100%"}, {"frequency_cm-1": 273, "symmetry": "B1u (∥ c)", "relative_intensity": 0, "raman_active": false, "kinetic_energy": "O 78%, Cr 20%"}, {"frequency_cm-1": 278, "symmetry": "Au", "relative_intensity": null, "raman_active": false, "kinetic_energy": "O 100%"}, {"frequency_cm-1": 290, "symmetry": "B2u (∥ b)", "relative_intensity": 0, "raman_active": false, "kinetic_energy": "O 79%, Ti 15%"}, {"frequency_cm-1": 296, "symmetry": "B2g", "relative_intensity": null, "raman_active": true, "kinetic_energy": "O 90%"}, {"frequency_cm-1": 297, "symmetry": "B3u (∥ a)", "relative_intensity": 19, "raman_active": false, "kinetic_energy": "Cr 56%, O 41%"}, {"frequency_cm-1": 313, "symmetry": "B1g", "relative_intensity": null, "raman_active": true, "kinetic_energy": "O 100%"}, {"frequency_cm-1": 334, "symmetry": "B1u (∥ c)", "relative_intensity": 36, "raman_active": false, "kinetic_energy": "O 69%, Ti 18%"}, {"frequency_cm-1": 339, "symmetry": "Ag", "relative_intensity": null, "raman_active": true, "kinetic_energy": "O 93%"}, {"frequency_cm-1": 350, "symmetry": "B3u (∥ a)", "relative_intensity": 69, "raman_active": false, "kinetic_energy": "O 53%, Cr 46%"}, {"frequency_cm-1": 352, "symmetry": "B1u (∥ c)", "relative_intensity": 67, "raman_active": false, "kinetic_energy": "O 62%, Cr 37%"}, {"frequency_cm-1": 355, "symmetry": "B2u (∥ b)", "relative_intensity": 100, "raman_active": false, "kinetic_energy": "O 51%, Cr 44%"}, {"frequency_cm-1": 356, "symmetry": "B2g", "relative_intensity": null, "raman_active": true, "kinetic_energy": "O 67%, Cr 32%"}, {"frequency_cm-1": 380, "symmetry": "B3g", "relative_intensity": null, "raman_active": true, "kinetic_energy": "Cr 62%, O 34%"}, {"frequency_cm-1": 390, "symmetry": "B2u (∥ b)", "relative_intensity": 8, "raman_active": false, "kinetic_energy": "O 43%, Cr 33%, Ti 21%"}, {"frequency_cm-1": 429, "symmetry": "B2u (∥ b)", "relative_intensity": 4, "raman_active": false, "kinetic_energy": "Cr 46%, Ti 25%, O 24%"}, {"frequency_cm-1": 429, "symmetry": "B1u (∥ c)", "relative_intensity": 0, "raman_active": false, "kinetic_energy": "Cr 56%, O 27%"}, {"frequency_cm-1": 458, "symmetry": "Ag", "relative_intensity": null, "raman_active": true, "kinetic_energy": "O 94%"}, {"frequency_cm-1": 479, "symmetry": "Ag", "relative_intensity": null, "raman_active": true, "kinetic_energy": "O 86%"}, {"frequency_cm-1": 486, "symmetry": "B1u (∥ c)", "relative_intensity": 5, "raman_active": false, "kinetic_energy": "O 75%, Ti 20%"}, {"frequency_cm-1": 534, "symmetry": "B3u (∥ a)", "relative_intensity": 14, "raman_active": false, "kinetic_energy": "O 99%", "motion": "stretches Ti–O"}, {"frequency_cm-1": 546, "symmetry": "B2u (∥ b)", "relative_intensity": 58, "raman_active": false, "kinetic_energy": "O 96%", "motion": "stretches Ti–O and Cr–O"}, {"frequency_cm-1": 581, "symmetry": "B3g", "relative_intensity": null, "raman_active": true, "kinetic_energy": "O 97%", "motion": "stretches Cr–O and Ti–O"}, {"frequency_cm-1": 587, "symmetry": "B1u (∥ c)", "relative_intensity": 100, "raman_active": false, "kinetic_energy": "O 92%", "motion": "stretches Cr–O"}, {"frequency_cm-1": 591, "symmetry": "B3u (∥ a)", "relative_intensity": 40, "raman_active": false, "kinetic_energy": "O 86%", "motion": "stretches Cr–O"}, {"frequency_cm-1": 592, "symmetry": "B2g", "relative_intensity": null, "raman_active": true, "kinetic_energy": "O 87%", "motion": "stretches Cr–O"}, {"frequency_cm-1": 611, "symmetry": "B3u (∥ a)", "relative_intensity": 42, "raman_active": false, "kinetic_energy": "O 87%", "motion": "stretches Cr–O"}, {"frequency_cm-1": 633, "symmetry": "B2u (∥ b)", "relative_intensity": 41, "raman_active": false, "kinetic_energy": "O 90%", "motion": "stretches Cr–O"}, {"frequency_cm-1": 648, "symmetry": "B3g", "relative_intensity": null, "raman_active": true, "kinetic_energy": "O 97%", "motion": "stretches Cr–O"}, {"frequency_cm-1": 747, "symmetry": "Ag", "relative_intensity": null, "raman_active": true, "kinetic_energy": "O 94%", "motion": "stretches Cr–O"}, {"frequency_cm-1": 757, "symmetry": "B1u (∥ c)", "relative_intensity": 0, "raman_active": false, "kinetic_energy": "O 88%", "motion": "stretches Cr–O"}, {"frequency_cm-1": 773, "symmetry": "Ag", "relative_intensity": null, "raman_active": true, "kinetic_energy": "O 98%", "motion": "stretches Cr–O"}]}}, "ground_state": {"method": "r²SCAN+U", "program": "dft", "energy_above_hull_meV_per_atom": 26, "magnetic_order": "antiferromagnetic"}, "notes_on_the_results": {"notes": ["The second strongest line, at 587 cm⁻¹, is 100% as strong as the strongest, so a small error could make them change places. No line or strength counts as a value, since the structure is unstable.", "The Born charges, as means over directions and each element's atoms, are 2.87 for Ba, 4.45 for La, 3.55 for Cr, 6.37 for Ti and −2.77 for O. A line's dipole needn't follow from the mean Born charges, since their principal values run from −5.15 to −1.97 for O.", "An imaginary frequency means that in r²SCAN+U the crystal would distort along that vibration. Moving the atoms along the vibration at 117i cm⁻¹ would lower the space group to P2/m."]}, "run_times": {"this_property": ["r²SCAN+U finite-difference Γ-point phonons with their ground state (40 atoms, 32 k-points, spin-polarised): 31 min on 16 vCPUs (Intel Xeon).", "r²SCAN+U single point with Berry-phase polarisation, 30 runs (40 atoms, 96 k-points, spin-polarised): 47 s to 3.8 min each on 16 vCPUs, summing to 70 min.", "HSE06 single point (40 atoms, 12 k-points, spin-polarised): 2.5 min on 16 vCPUs (Intel Xeon).", "HSE06 DFPT permittivity and Born charges with their ground state (40 atoms, 12 k-points, further k-points of its own for the field's response, spin-polarised): 25 min on 32 vCPUs (Intel Xeon).", "Together these used 41 vCPU-hours."]}}